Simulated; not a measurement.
{"formula": "Cu5FeS4", "space_group": "Pm", "property": "orbital make-up of the electronic states", "method": {"name": "r²SCAN, with Löwdin's projections of the states", "program": "our DFT code", "known_error": "In our tests on 61 crystals, our DFT code and VASP agreed within 0.05 eV on a centre and 1 point on a share nine times in ten, but another choice of orbitals often changes a share by 10 to 60% of itself, and typically moves a centre by 0.1 eV, or by 0.3 for an early metal's d and 0.7 for a metal's p."}, "notes": ["Our DFT code projects the states on free atoms' orbitals, made orthogonal by Löwdin's method, and our own script averages over energy, so counts and shares are approximate.", "A shell's centre is the mean energy of the middle 80% of its filled states, over all its element's atoms, and its marks are the means around their 10% and 90% points. Its count includes its share of the bonds, so a formally empty shell has one too.", "Energies are from the Fermi level, and states are counted down to −12 eV, or −17 for S 3p. A shell may have gaps between its marks, so its centre is a mean and needn't be a level. Weight in a distant band can pull a mark far out, and the centre too.", "Densities of states are of both spins, and are converged to about 5%, except beside narrow peaks and in dips. Those at the Fermi level are averaged over about 0.1 eV, so beside a steep edge they take in its tail.", "The rest of the states lies in shells that aren't named, such as most elements' outer s, or in no orbital, as between the atoms. Most metals' empty p shells aren't projected on, so their neighbours' counts and shares take in part of that weight.", "The remaining notes are on the crystal's structure and ground state.", "r²SCAN can give a metal moments that are too large, or that the real one lacks, and can choose the wrong order."], "caution": "Some of these results are doubtful; see the notes after them.", "structure": {"cell": {"a": 6.595, "b": 3.838, "c": 6.62, "beta": 108.9}, "sites": [["Cu", "1a", 0, 0, 0], ["Cu", "1a", 0.241, 0, 0.7375], ["Cu", "1a", 0.4958, 0, 0.4785], ["Cu", "1b", 0.764, 0.5, 0.7438], ["Cu", "1b", 1.0002, 0.5, 0.4763], ["Fe", "1b", 0.5112, 0.5, 1.0083], ["S", "1a", 0.3753, 0, 0.116], ["S", "1a", 0.8714, 0, 0.6016], ["S", "1b", 0.3846, 0.5, 0.6301], ["S", "1b", 0.8745, 0.5, 0.1162]], "relaxed_in": "r²SCAN", "starting_structure": "a calculated one from the Alexandria database"}, "values": {"filled_shells": {"Cu 3d": {"electrons_per_atom": 9.7, "centre_eV": -2.76, "lower_mark_eV": -4.6, "upper_mark_eV": -1.5}, "Fe 3d": {"electrons_per_atom": 6.3, "centre_eV": -4.37, "lower_mark_eV": -6.2, "upper_mark_eV": -1.5}, "S 3p": {"electrons_per_atom": 5.0, "centre_eV": -5.0, "lower_mark_eV": -7.1, "upper_mark_eV": -1.2}}, "states_at_the_fermi_level_per_eV_per_atom": 0.09, "mean_states_per_eV_per_atom_in_ranges_from_the_fermi_level": {"−1.5 to 0 eV": 0.56, "−0.3 to 0 eV": 0.13, "0 to 0.3 eV": 0.65, "0 to 1.5 eV": 0.34}, "shares_at_the_fermi_level_percent": {"Fe 3d": 64, "S 3p": 15, "Cu 3d": 13, "the rest": 9}, "states_at_the_fermi_level_per_eV_per_atom_of_its_element": {"Cu 3d": 0.024, "Fe 3d": 0.57, "S 3p": 0.033}}, "ground_state": {"method": "r²SCAN", "program": "our DFT code", "energy_above_hull_meV_per_atom": 61, "magnetic_order": "antiferromagnetic"}, "notes_on_the_results": {"notes": ["Averaged over about 0.1 eV, the curve that gives the ranges' means has 0.191 at its own Fermi level, so the figures at the Fermi level depend much on how the states are smeared and sampled.", "Within 1.5 eV of the Fermi level the density of states, per eV and atom and averaged over about 0.1 eV, is highest (0.98) at the lower end of that range. Within 1.5 eV of the Fermi level it is lowest (0.012) at +1.20 eV.", "The remaining notes are on the crystal's structure and ground state.", "The ground state's bands, in r²SCAN, touch or overlap only slightly, and that functional can close a real gap."]}, "run_times": {"this_property": ["Our DFT code, r²SCAN single point with density of states (20 atoms, 180 k-points, 1,089-point k-mesh for the density of states, spin-polarised): 6.1 min on 16 vCPUs (Intel Xeon)."]}}